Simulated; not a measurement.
{"formula": "KPbPS4", "space_group": "P2_1/m", "property": "electric field gradients and quadrupole couplings", "method": {"name": "r²SCAN+rVV10", "program": "dft", "known_error": "In our tests on 74 crystals, 83 quadrupole couplings of various elements lay typically 10% from the measured ones, and within 25% four times in five, though small ones can be far off."}, "notes": ["The gradients are for atoms at rest. Vzz is the tensor's principal value of largest size. A coupling is the size of eQVzz/h, for the isotope's tabulated quadrupole moment Q (Stone, IAEA, INDC(NDS)-0833, 2021). A site's number counts its element's sites in the structure's order.", "Spin–orbit coupling is left out, which can move the gradients at and beside Pb. In our tests it moved some heavy elements' by next to nothing, and Bi's in Bi₂Se₃ by over half.", "We haven't compared a gradient at Pb with measurement, so the known error doesn't cover it.", "The remaining notes are on the crystal's structure and ground state.", "The gap in r²SCAN+rVV10 is typically 20 to 30% too narrow, by our tests.", "With spin–orbit coupling a gap in r²SCAN+rVV10 is usually too narrow, so it needn't be nearer the real one than the gap without."], "caution": "Some of these results are doubtful; see the notes after them.", "values": {"sites": {"K": {"Vzz_1e21_V_per_m2": -0.87, "asymmetry": 0.87, "Vzz_axis": "along b", "isotope": "39K", "quadrupole_coupling_size_MHz": 1.27, "highest_NQR_line_MHz": 0.711}, "Pb": {"Vzz_1e21_V_per_m2": 15.7, "asymmetry": 0.63}, "P": {"Vzz_1e21_V_per_m2": 0.86, "asymmetry": 0.18}, "S1": {"Vzz_1e21_V_per_m2": 16.4, "asymmetry": 0.21, "isotope": "33S", "quadrupole_coupling_size_MHz": 27.5, "highest_NQR_line_MHz": 13.8}, "S2": {"Vzz_1e21_V_per_m2": 17.5, "asymmetry": 0.23, "isotope": "33S", "quadrupole_coupling_size_MHz": 29.3, "highest_NQR_line_MHz": 14.8}, "S3": {"Vzz_1e21_V_per_m2": 16.8, "asymmetry": 0.04, "isotope": "33S", "quadrupole_coupling_size_MHz": 28.2, "highest_NQR_line_MHz": 14.1}}}, "structure": {"cell": {"a": 6.525, "b": 6.611, "c": 8.619, "beta": 108.06}, "sites": [["K", "2e", 0.2049, 0.25, 0.4246], ["Pb", "2e", 0.2677, 0.25, 0.9569], ["P", "2e", 0.698, 0.25, 0.8001], ["S", "2e", 0.8689, 0.25, 0.0453], ["S", "2e", 0.8992, 0.25, 0.6601], ["S", "4f", 0.4995, 0.5033, 0.2499]], "relaxed_in": "r²SCAN+rVV10", "starting_structure": "a calculated one from the Alexandria database"}, "ground_state": {"method": "r²SCAN+rVV10", "program": "dft", "energy_above_hull_meV_per_atom": 0, "magnetic_order": "none"}, "notes_on_the_results": {"notes": ["Where the asymmetry is near 1, Vzz's sign and axis say little."]}, "run_times": {"this_property": ["r²SCAN+rVV10 single point with electric field gradients (14 atoms, 120 k-points): 10 s on 16 vCPUs (Intel Xeon)."]}}